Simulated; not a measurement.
{"material": "amorphous SiO₂/largely crystalline HfO₂ with an oxide layer of 50% Mo and 50% Tm", "family": "dipole layers between amorphous silica and largely crystalline hafnia", "design": {"dopant": "Mo", "codopant": "Tm", "share": 50}, "added_cations_1e14_per_cm2": {"Mo": 3.63, "Tm": 3.63}, "method": "Learned potentials made this structure. NEP89 quenched the two films, and PET-MAD relaxed them, and then, with every mass set to 25 u, melted the middle of the stack at 5000 K, held it at 3200 K for 4.5 ps, cooled it to 1400 K in 9 ps and then to 100 K, and relaxed it. r²SCAN in our DFT code at 500 eV (PAW, Γ point, dipole correction) then relaxed it for up to 12 steps, towards 0.12 eV/Å. Atoms tagged 0 stayed where the potentials put them, and those tagged 2 moved as one body. The undoped stacks' and crystalline oxides' values were calculated beforehand in our DFT code, with the same PAW files. A threshold shift is the vacuum step of a blank, which is the same stack with a layer of HfO₂, less this stack's. The learned potential is poor for open 4f shells, so it melted Lu in place of Tm, and only the DFT relaxation tells the two apart. There Tm is trivalent, with its 4f electrons held in the core, so their levels are left out of the gap.", "check_against_measurements": "This method missed its check: for six elements, differences between mean shifts were 0.32 V off, where 0.25 was allowed and predicting no change gives 0.44. That supports a large change's direction, and not its size. The other quantities are unchecked. No measured shift was compared for Mo. No measured shift was compared for Tm.", "limits": "There is no silicon channel, gate metal or fixed charge, and the layer was put at the interface by hand. The potentials have no explicit long-range electrostatics. PET-MAD's energies favour large dipoles more than r²SCAN's do, so it probably exaggerates differences between layers. The slab's free faces can set its gap. The melt's height is fixed by an assumed volume for each oxide, which the added thickness mostly repeats.", "note": "This is one small glass. Its step scatters from glass to glass by 0.6 to 1.2 V, depending on the layer, so only the mean of many is a prediction. A state's shares are as our DFT code divides it among the atoms, and another division would give other shares.", "caution": "Some of these results are doubtful; see the notes after them.", "zero_of_the_shifts": "The blank only adds HfO₂ to HfO₂, which should shift nothing, yet its vacuum step lies 0.26 ± 0.05 V from that of the stack with no layer, for an unknown cause. So the zero of these shifts is unsure by about that much, and those from the blank were mostly more negative than the measured ones. This layer's mean shift is negative from the blank and positive from the stack with no layer, so the calculation doesn't show which way it moves a threshold.", "threshold_shift_of_all_cells_V": {"mean": -0.023, "standard_error": 0.073, "cells": 126, "mean_from_the_stack_with_no_layer": 0.239}, "r2SCAN": {"vacuum_step_hafnia_less_silica_eV": -0.998, "slab_gap_eV": 1.762, "highest_filled_state_shares": {"O": 0.96, "Si": 0.0, "Hf": 0.04, "Mo": 0.0, "Tm": 0.0}, "lowest_empty_state_shares": {"O": 0.36, "Si": 0.01, "Hf": 0.03, "Mo": 0.6, "Tm": 0.01}, "threshold_shift_V": -0.662, "largest_force_left_eV_per_angstrom": 0.075, "dopants": {"Mo": {"effective_coordination_number": 4.2, "oxygen_bond_angstrom": 1.809, "share_of_its_oxygens_on_Si": 0.17, "share_of_its_oxygens_on_Hf": 0.56}, "Tm": {"effective_coordination_number": 5.46, "oxygen_bond_angstrom": 2.213, "share_of_its_oxygens_on_Si": 0.3, "share_of_its_oxygens_on_Hf": 0.6}}, "Si_O_Si_bridges": 42, "oxygens_on_one_Si": 12, "O_O_bonds": 0}, "structure_from_the_learned_potentials": {"cell_angstrom": [10.5, 10.5, 30.0], "elements": "O O O O O O Si O O O O Si O Si O O O O O O Si Si O O O Si O O Si Si O O Si O O O Si Si O O O Si O Si O Si O O O O O Si Si Si O O Si Si O Si O Si O Si O O O Si O O O Si O Hf Hf O O Hf O Hf Hf O O Hf O O Hf O O O O O Hf Hf Hf O O O O O O Hf O Hf O O O Hf O Hf O Hf Hf Hf O O Hf O O O O O O Hf O O O O O O O O Hf O O O Hf Hf O O Hf Hf O O O O O Mo O Tm O Mo Mo Mo O O Tm O O O O O O O Tm O Tm O O O", "tags": "01110010100100101010101110010100001011001011010001100111001001001101110112221122112222222111111122212222122211122111112121111222112112212122211111111111111111111111111111", "positions_angstrom": [[5.513, 0.102, 5.589], [1.15, 8.95, 10.901], [10.128, 7.569, 12.405], [6.138, 7.323, 10.669], [1.048, 9.253, 6.353], [4.401, 6.578, 8.478], [4.296, 3.63, 9.696], [0.268, 1.223, 5.548], [7.833, 1.269, 13.365], [9.171, 1.807, 7.534], [7.974, 6.078, 5.42], [7.499, 2.572, 14.234], [6.774, 4.021, 6.398], [9.333, 6.546, 8.162], [8.658, 3.685, 13.88], [2.059, 8.61, 8.666], [1.756, 6.574, 11.07], [5.366, 3.629, 8.48], [9.786, 6.89, 9.796], [2.837, 3.448, 9.04], [5.092, 7.668, 9.468], [8.251, 4.642, 6.199], [4.067, 4.973, 10.614], [5.332, 10.161, 15.183], [2.075, 3.396, 17.079], [6.03, 10.327, 8.603], [4.247, 4.987, 6.435], [6.02, 0.184, 10.183], [10.263, 1.562, 8.687], [2.633, 9.079, 10.084], [8.074, 7.434, 7.607], [4.642, 2.486, 6.181], [9.298, 1.867, 5.914], [9.106, 3.44, 5.477], [9.659, 0.714, 9.905], [2.879, 0.58, 6.088], [9.038, 4.806, 14.982], [2.697, 5.29, 11.5], [4.71, 0.629, 8.063], [7.489, 8.835, 5.493], [8.114, 4.585, 16.29], [4.408, 0.924, 6.473], [5.914, 6.152, 13.096], [4.698, 0.795, 10.969], [7.22, 0.104, 7.55], [6.139, 7.542, 12.309], [5.75, 8.758, 8.366], [9.016, 5.047, 7.588], [2.831, 7.26, 6.532], [1.64, 1.703, 10.892], [3.359, 10.481, 10.428], [1.318, 0.357, 6.469], [1.547, 7.996, 7.259], [1.586, 3.064, 10.057], [0.463, 0.352, 13.694], [1.582, 4.159, 11.241], [7.268, 7.373, 6.174], [4.265, 6.544, 6.856], [5.088, 8.602, 12.964], [5.257, 3.793, 6.867], [1.049, 0.831, 8.006], [8.918, 7.621, 13.516], [5.643, 7.14, 6.213], [7.098, 10.354, 5.938], [4.629, 2.384, 10.684], [3.841, 8.086, 10.418], [0.276, 7.023, 7.542], [4.664, 9.993, 13.716], [0.422, 1.271, 16.108], [0.252, 3.055, 9.153], [8.124, 0.929, 5.276], [0.362, 7.381, 10.97], [2.939, 0.716, 16.525], [0.469, 1.922, 24.293], [0.47, 7.177, 24.291], [5.722, 3.075, 24.715], [8.175, 1.252, 19.896], [0.545, 3.688, 20.342], [9.223, 8.326, 24.716], [9.22, 9.762, 23.188], [0.581, 10.165, 20.452], [9.192, 9.709, 21.052], [2.214, 8.324, 24.718], [7.469, 7.178, 24.296], [7.469, 0.672, 22.707], [3.969, 0.672, 22.705], [2.22, 4.511, 23.195], [5.72, 8.326, 24.724], [9.22, 5.884, 24.665], [6.177, 8.033, 20.278], [6.051, 4.738, 20.986], [2.375, 4.309, 21.07], [4.846, 10.296, 17.171], [1.833, 1.617, 18.192], [7.238, 6.434, 20.604], [8.478, 8.584, 18.721], [7.473, 3.399, 22.9], [3.969, 5.924, 22.71], [0.472, 5.915, 22.712], [8.797, 6.225, 14.281], [0.471, 3.389, 22.902], [3.969, 7.175, 24.296], [5.716, 0.634, 24.662], [2.218, 9.76, 23.186], [3.18, 5.32, 15.506], [0.469, 8.639, 22.893], [2.222, 5.882, 24.666], [5.721, 4.515, 23.19], [8.728, 10.186, 16.75], [3.785, 1.124, 20.627], [5.671, 5.318, 16.049], [5.719, 9.763, 23.192], [9.223, 4.513, 23.194], [7.247, 9.87, 20.062], [3.565, 0.086, 18.892], [9.104, 3.93, 21.022], [5.461, 6.511, 17.764], [5.369, 2.442, 20.69], [2.217, 3.071, 24.723], [5.416, 10.208, 20.957], [3.97, 3.398, 22.905], [4.135, 6.312, 19.396], [1.576, 1.594, 20.394], [4.163, 4.335, 20.059], [5.209, 4.408, 18.214], [9.218, 0.632, 24.66], [3.97, 8.646, 22.907], [0.469, 0.665, 22.708], [7.468, 3.196, 18.51], [0.122, 2.802, 18.601], [7.468, 5.925, 22.712], [5.493, 2.315, 16.729], [7.341, 2.873, 20.616], [9.22, 3.074, 24.72], [5.718, 5.884, 24.664], [2.53, 9.838, 21.136], [7.47, 1.928, 24.289], [10.335, 7.05, 19.174], [7.469, 8.646, 22.905], [2.218, 0.63, 24.658], [3.968, 1.924, 24.291], [4.864, 4.944, 14.158], [7.903, 2.082, 15.804], [9.121, 6.831, 20.665], [1.2, 8.338, 19.661], [1.178, 9.154, 15.828], [6.043, 3.316, 14.172], [6.475, 3.691, 17.019], [3.045, 10.082, 14.026], [0.332, 0.39, 11.547], [7.131, 6.071, 18.654], [1.899, 4.092, 15.502], [1.661, 0.136, 15.211], [8.53, 8.389, 16.922], [9.036, 8.71, 14.716], [6.932, 7.784, 16.559], [3.88, 8.481, 19.936], [4.903, 0.624, 12.561], [3.363, 2.686, 19.18], [6.451, 10.444, 18.305], [9.841, 7.176, 17.089], [0.147, 4.693, 15.316], [7.638, 8.041, 12.636], [3.234, 5.291, 12.999], [9.098, 0.378, 14.758], [2.358, 2.852, 14.417], [9.055, 1.577, 17.858], [0.663, 5.333, 19.29], [0.302, 0.243, 18.586], [4.54, 8.391, 17.746]]}, "structure_after_r2SCAN": {"cell_angstrom": [10.5, 10.5, 30.0], "elements": "O O O O O O Si O O O O Si O Si O O O O O O Si Si O O O Si O O Si Si O O Si O O O Si Si O O O Si O Si O Si O O O O O Si Si Si O O Si Si O Si O Si O Si O O O Si O O O Si O Hf Hf O O Hf O Hf Hf O O Hf O O Hf O O O O O Hf Hf Hf O O O O O O Hf O Hf O O O Hf O Hf O Hf Hf Hf O O Hf O O O O O O Hf O O O O O O O O Hf O O O Hf Hf O O Hf Hf O O O O O Mo O Tm O Mo Mo Mo O O Tm O O O O O O O Tm O Tm O O O", "tags": "01110010100100101010101110010100001011001011010001100111001001001101110112221122112222222111111122212222122211122111112121111222112112212122211111111111111111111111111111", "positions_angstrom": [[5.513, 0.102, 5.589], [1.155, 8.912, 10.88], [10.198, 7.465, 12.362], [6.158, 7.207, 10.589], [1.048, 9.253, 6.353], [4.401, 6.578, 8.478], [4.301, 3.604, 9.692], [0.268, 1.223, 5.548], [7.845, 1.039, 13.189], [9.171, 1.807, 7.534], [7.974, 6.078, 5.42], [7.487, 2.351, 14.038], [6.774, 4.021, 6.398], [9.333, 6.546, 8.162], [8.637, 3.459, 13.654], [2.059, 8.61, 8.666], [1.792, 6.541, 10.927], [5.366, 3.629, 8.48], [9.772, 6.874, 9.781], [2.837, 3.448, 9.04], [5.103, 7.66, 9.449], [8.251, 4.642, 6.199], [4.091, 4.942, 10.609], [5.345, 9.978, 15.054], [2.04, 3.099, 16.836], [6.03, 10.327, 8.603], [4.247, 4.987, 6.435], [6.023, 0.176, 10.179], [10.263, 1.562, 8.687], [2.643, 9.064, 10.078], [8.074, 7.434, 7.607], [4.642, 2.486, 6.181], [9.298, 1.867, 5.914], [9.106, 3.44, 5.477], [9.611, 0.698, 9.858], [2.879, 0.58, 6.088], [9.035, 4.559, 14.77], [2.707, 5.279, 11.454], [4.71, 0.629, 8.063], [7.489, 8.835, 5.493], [8.083, 4.369, 16.067], [4.408, 0.924, 6.473], [5.93, 5.981, 12.986], [4.687, 0.766, 10.95], [7.22, 0.104, 7.55], [6.176, 7.381, 12.227], [5.75, 8.758, 8.366], [9.016, 5.047, 7.588], [2.831, 7.26, 6.532], [1.602, 1.685, 10.863], [3.336, 10.484, 10.398], [1.318, 0.357, 6.469], [1.547, 7.996, 7.259], [1.581, 3.058, 10.048], [0.435, 0.058, 13.604], [1.587, 4.142, 11.24], [7.268, 7.373, 6.174], [4.265, 6.544, 6.856], [5.14, 8.461, 12.852], [5.257, 3.793, 6.867], [1.049, 0.831, 8.006], [8.947, 7.417, 13.409], [5.643, 7.14, 6.213], [7.098, 10.354, 5.938], [4.623, 2.36, 10.688], [3.874, 8.101, 10.413], [0.276, 7.023, 7.542], [4.657, 9.82, 13.606], [0.398, 0.997, 15.964], [0.244, 3.057, 9.149], [8.124, 0.929, 5.276], [0.397, 7.341, 10.912], [2.936, 0.474, 16.34], [0.496, 1.73, 24.082], [0.496, 6.984, 24.08], [5.749, 2.883, 24.503], [8.191, 1.035, 19.717], [0.574, 3.469, 20.136], [9.25, 8.134, 24.504], [9.247, 9.569, 22.976], [0.61, 9.919, 20.261], [9.22, 9.496, 20.853], [2.241, 8.132, 24.506], [7.496, 6.986, 24.085], [7.496, 0.48, 22.495], [3.996, 0.48, 22.493], [2.246, 4.318, 22.983], [5.747, 8.134, 24.512], [9.247, 5.692, 24.453], [6.202, 7.8, 20.085], [6.082, 4.513, 20.773], [2.402, 4.092, 20.861], [4.868, 10.1, 17.03], [1.844, 1.371, 18.0], [7.27, 6.209, 20.396], [8.486, 8.335, 18.556], [7.5, 3.206, 22.688], [3.996, 5.731, 22.498], [0.499, 5.723, 22.5], [8.827, 5.98, 14.069], [0.498, 3.197, 22.691], [3.996, 6.982, 24.084], [5.743, 0.442, 24.45], [2.245, 9.567, 22.975], [3.181, 5.075, 15.403], [0.496, 8.447, 22.682], [2.249, 5.69, 24.454], [5.748, 4.323, 22.979], [8.673, 9.957, 16.612], [3.806, 0.906, 20.426], [5.664, 5.114, 15.863], [5.746, 9.571, 22.98], [9.25, 4.321, 22.982], [7.27, 9.65, 19.884], [3.582, -0.138, 18.7], [9.131, 3.707, 20.81], [5.488, 6.298, 17.572], [5.388, 2.219, 20.478], [2.244, 2.879, 24.511], [5.437, 9.979, 20.762], [3.997, 3.205, 22.694], [4.154, 6.072, 19.191], [1.609, 1.363, 20.191], [4.186, 4.102, 19.85], [5.25, 4.164, 18.006], [9.245, 0.44, 24.448], [3.997, 8.454, 22.695], [0.496, 0.473, 22.496], [7.491, 2.969, 18.308], [0.142, 2.562, 18.418], [7.495, 5.732, 22.5], [5.518, 2.031, 16.594], [7.365, 2.646, 20.448], [9.247, 2.882, 24.508], [5.744, 5.692, 24.453], [2.563, 9.624, 20.934], [7.497, 1.736, 24.078], [10.359, 6.802, 18.953], [7.496, 8.454, 22.694], [2.245, 0.437, 24.447], [3.995, 1.732, 24.079], [4.865, 4.762, 14.032], [7.905, 1.881, 15.614], [9.157, 6.57, 20.448], [1.217, 8.085, 19.484], [1.202, 8.858, 15.718], [6.034, 3.105, 14.033], [6.5, 3.427, 16.833], [3.037, 9.815, 13.89], [0.274, 0.354, 11.494], [7.149, 5.83, 18.456], [1.9, 3.857, 15.289], [1.651, -0.158, 15.084], [8.531, 8.146, 16.755], [9.045, 8.464, 14.64], [6.936, 7.544, 16.373], [3.894, 8.238, 19.755], [4.873, 0.526, 12.53], [3.373, 2.471, 18.958], [6.472, 10.229, 18.149], [9.849, 6.939, 16.895], [0.132, 4.421, 15.112], [7.684, 7.872, 12.526], [3.208, 5.324, 12.958], [9.067, 0.138, 14.643], [2.381, 2.664, 14.162], [9.077, 1.34, 17.691], [0.694, 5.09, 19.055], [0.314, -0.005, 18.411], [4.574, 8.18, 17.581]]}, "notes_on_the_results": {"known_limit": "Where our DFT code holds a lanthanide's 4f shell in the core, it uses pslibrary's PAW files with an added f projector. That projector was set by agreement with VASP, so a repeat in VASP isn't wholly independent. "}, "run_times": ["melt and quench of 2 cells with the learned potential PET-MAD, 64 runs (170 atoms): 2,460 to 6,256 s each on 4 vCPUs (AMD EPYC, Intel Xeon).", "r²SCAN relaxation in our DFT code, 127 runs (170 atoms): 142 to 1,276 s each on 16 vCPUs (AMD EPYC, Intel Xeon).", "HSE06 single point in our DFT code, 4 runs (170 atoms): 620 to 1,234 s each on 16 vCPUs (AMD EPYC, Intel Xeon)."]}